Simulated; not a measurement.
{"formula": "Mo2IrB2", "space_group": "Immm", "property": "electric field gradients and quadrupole couplings", "method": {"name": "r²SCAN", "program": "dft", "known_error": "These runs use's own PAW data, which differ from the ground state's."}, "notes": ["The gradients are for atoms at rest. Vzz is the tensor's principal value of largest size. A coupling is the size of eQVzz/h, for the isotope's tabulated quadrupole moment Q (Stone, IAEA, INDC(NDS)-0833, 2021).", "Spin–orbit coupling is left out, which can move the gradients at and beside Ir. In our tests it moved some heavy elements' by next to nothing, and Bi's in Bi₂Se₃ by over half."], "caution": "Some of these results are doubtful; see the notes after them.", "values": {"sites": {"Mo": {"Vzz_1e21_V_per_m2": -1.62, "asymmetry": 0.09, "isotope": "95Mo", "quadrupole_coupling_size_MHz": 0.864, "highest_NQR_line_MHz": 0.259}, "Ir": {"Vzz_1e21_V_per_m2": -4.74, "asymmetry": 0.37, "Vzz_axis": "along b", "isotope": "191Ir", "quadrupole_coupling_size_MHz": 93.5, "highest_NQR_line_MHz": 47.8}, "B": {"Vzz_1e21_V_per_m2": -0.42, "asymmetry": 0.39, "isotope": "11B", "quadrupole_coupling_size_MHz": 0.417, "highest_NQR_line_MHz": 0.214}}}, "structure": {"cell": {"a": 3.237, "b": 4.729, "c": 7.364}, "sites": [["Mo", "4i", 0, 0, 0.3054], ["Ir", "2b", 0, 0.5, 0.5], ["B", "4g", 0, 0.3112, 0]], "relaxed_in": "r²SCAN", "starting_structure": "a guess, made by putting other elements into another crystal's structure, and relaxing or resizing it with learned potentials"}, "ground_state": {"method": "r²SCAN", "program": "dft", "energy_above_hull_meV_per_atom": 49, "magnetic_order": "none"}, "notes_on_the_results": {"notes": ["By Löwdin's projections in the DFT code, Ir's d orbitals hold 7.77 electrons, and dxy + dx²−y² − (dxz + dyz)/2 − dz² is +0.21, with z along the axis of Vzz. These counts move charge from anions to cations, so they compare only between sites with like neighbours, and to about 0.03 electron. A positive imbalance makes Vzz more positive, but uneven p orbitals, which aren't counted, often outweigh it.", "The gradient at Ir is less sure than the known error says.", "At Mo and B, a coarser mesh of k-points may change the gradient by up to a quarter, or by 0.04 × 10²¹ V/m² where it is small.", "The remaining notes are on the crystal's structure and ground state.", "Another structure of this formula, a measured one (COD 1510720) in space group Pnnm, lies 6 meV per atom below the crystal."]}, "run_times": {"this_property": ["r²SCAN single point with electric field gradients (5 atoms, 6,912 k-points): 56 s on 4 vCPUs (Intel Xeon).", "r²SCAN single point with electric field gradients on a coarser k-mesh as a check (5 atoms, 3,600 k-points): 27 s on 4 vCPUs (Intel Xeon).", "r²SCAN single point (5 atoms, 1,600 k-points): 14 s on 4 vCPUs (Intel Xeon).", "Together these used 6.5 vCPU-minutes."]}}